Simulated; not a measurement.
{"formula": "Gd2O2Se", "space_group": "P6_3/mmc", "property": "altermagnetism and spin splitting", "method": {"name": "r²SCAN", "program": "dft", "known_error": "Its classing of a given order agreed with a second analysis for all 137 antiferromagnets in our tests, so it is as sure as the calculated order and structure."}, "notes": ["These values belong to the calculated collinear order, which may well not be the real one, and another order would have others.", "The remaining notes are on the crystal's structure and ground state.", "The gap in r²SCAN is typically 20 to 30% too narrow, by our tests.", "r²SCAN can choose the wrong magnetic order, or give one to a crystal that really has none."], "structure": {"cell": {"a": 3.883, "c": 13.855}, "sites": [["Gd", "4f", "1/3", "2/3", 0.1045], ["O", "4f", "1/3", "2/3", 0.5627], ["Se", "2b", 0, 0, 0.25]], "relaxed_in": "r²SCAN", "starting_structure": "a calculated one from the Alexandria database"}, "values": {"is_altermagnet": false, "largest_spin_moment_within_a_sphere_μB": 6.86, "best_other_order_less_best_altermagnet_meV_per_magnetic_atom": -3.8}, "ground_state": {"method": "r²SCAN", "program": "dft", "energy_above_hull_meV_per_atom": 5, "magnetic_order": "antiferromagnetic"}, "notes_on_the_results": {"notes": ["In the calculated order, spins are opposed in 2/3 of the Gd–Gd pairs at 3.66 Å and in 2/3 at 3.88 Å. The real crystal's pattern can be another.", "It isn't an altermagnet, since a translation takes one spin's atoms to the other's, which makes the two spins' bands the same at every k-point. Of the orders that were searched, the best altermagnet lies 3.8 meV per Gd higher. That compares the best order of each sort on the structure and k-points of the search's rougher runs, and so leaves out what each gains by relaxing.", "The remaining notes are on the crystal's structure and ground state.", "The crystal lies 5 meV per atom above another structure of this formula, a measured one (COD 2310835) in space group P-3m1."]}}